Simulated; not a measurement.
{"formula": "Gd2TiO5", "space_group": "P2_1/c", "property": "orbital make-up of the electronic states", "method": {"name": "r²SCAN, with Löwdin's projections of the states", "program": "our DFT code", "known_error": "In our tests on 61 crystals, our DFT code and VASP agreed within 0.05 eV on a centre and 1 point on a share nine times in ten, but another choice of orbitals often changes a share by 10 to 60% of itself, and typically moves a centre by 0.1 eV, or by 0.3 for an early metal's d and 0.7 for a metal's p."}, "notes": ["Our DFT code projects the states on free atoms' orbitals, made orthogonal by Löwdin's method, and our own script averages over energy, so counts and shares are approximate.", "A shell's centre is the mean energy of the middle 80% of its filled states, over all its element's atoms, and its marks are the means around their 10% and 90% points. Its count includes its share of the bonds, so a formally empty shell has one too.", "What a shell has below the lowest energy that is counted, as in the 2s bands of N, O and F, is left out, so its count can be short.", "r²SCAN puts Gd's filled 4f states about 3 eV too high, and its empty ones too low.", "Energies are from the valence-band top, and states are counted down to −12 eV. A shell may have gaps between its marks, so its centre is a mean and needn't be a level. Weight in a distant band can pull a mark far out, and the centre too.", "The shares of the highest filled and the lowest empty state are means over any states that are degenerate with them. Those within 0.3 eV can differ, since a flatter band nearby can outweigh that state.", "The rest of the states lies in shells that aren't named, such as most elements' outer s, or in no orbital, as between the atoms. Most metals' empty p shells aren't projected on, so their neighbours' counts and shares take in part of that weight.", "The d shell of Gd is wide enough to take in part of the neighbours' states, so its weight in the filled states can be too high.", "These states are calculated without spin–orbit coupling, which would split Gd 4f.", "The remaining notes are on the crystal's structure and ground state.", "In a wide-gap oxide of Ti, V, Nb, Ta, Mo or W, the gap in r²SCAN is typically 0 to 15% below the measured edge of absorption, by our tests.", "r²SCAN can choose the wrong magnetic order, or give one to a crystal that really has none."], "caution": "The crystal's structure or ground state is in some doubt; see the notes after the results.", "structure": {"cell": {"a": 9.495, "b": 7.067, "c": 6.915, "beta": 97.55}, "sites": [["Gd", "4e", 0.0316, 0.1194, 0.228], ["Gd", "4e", 0.349, 0.1442, -0.0283], ["Ti", "4e", 0.2992, 0.6027, -0.0266], ["O", "4e", 0.107, 0.6439, 0.9639], ["O", "4e", 0.1035, 0.1198, 0.9135], ["O", "4e", 0.2803, 0.0711, 0.2724], ["O", "4e", 0.3605, 0.0697, 0.6531], ["O", "4e", 0.4042, 0.6815, 0.4822]], "relaxed_in": "r²SCAN", "starting_structure": "a calculated one from the Materials Project"}, "values": {"filled_shells": {"Gd 5d": {"electrons_per_atom": 1.2, "centre_eV": -2.24, "lower_mark_eV": -3.2, "upper_mark_eV": -0.8}, "Gd 4f": {"electrons_per_atom": 7.1, "centre_eV": -1.91, "lower_mark_eV": -2.4, "upper_mark_eV": -1.1}, "Ti 3d": {"electrons_per_atom": 2.1, "centre_eV": -2.46, "lower_mark_eV": -3.3, "upper_mark_eV": -1.1}, "O 2p": {"electrons_per_atom": 4.9, "centre_eV": -1.72, "lower_mark_eV": -3.1, "upper_mark_eV": -0.4}}, "shares_within_0.3_eV_of_the_valence_band_top_percent": {"O 2p": 84, "Gd 4f": 10, "Gd 5d": 2, "Ti 3d": 1, "the rest": 3}, "shares_within_0.3_eV_of_the_conduction_band_bottom_percent": {"Ti 3d": 58, "Gd 4f": 14, "O 2p": 10, "Gd 5d": 10, "the rest": 8}, "shares_of_the_highest_filled_state_percent": {"O 2p": 92, "Gd 4f": 4, "Gd 5d": 1, "Ti 3d": 1, "the rest": 2}, "shares_of_the_lowest_empty_state_percent": {"Ti 3d": 46, "O 2p": 12, "Gd 5d": 8, "Gd 4f": 5, "the rest": 30}}, "ground_state": {"method": "r²SCAN", "program": "our DFT code", "energy_above_hull_meV_per_atom": 48, "magnetic_order": "antiferromagnetic", "kind_of_order_is_decided_in_this_method": false}, "notes_on_the_results": {"notes": ["The remaining notes are on the crystal's structure and ground state.", "The crystal's relaxation moved far from the starting structure.", "The crystal lies 48 meV per atom above another structure of this formula, one from the Materials Project in space group Pnma.", "The magnetic order is undecided, since the lowest states are too close to rank with confidence."]}, "run_times": {"this_property": ["Our DFT code, r²SCAN single point with density of states (32 atoms, 48 k-points, 384-point k-mesh for the density of states, spin-polarised): 5.2 min on 16 vCPUs (AMD EPYC)."]}}